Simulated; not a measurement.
{"formula": "NiPtSi2", "space_group": "P2_1/m", "property": "dilute substitutional solute", "of": {"solute": "B", "on_the_site_of": "Si"}, "method": {"name": "r²SCAN supercell, relaxed in a fixed cell and corrected for its strain", "program": "dft", "known_error": "In pure non-magnetic metals, plain r²SCAN missed 22 measured heats of solution by 0.13 eV on average and up to 0.5, 32 changes of volume by 0.6 Å³ and up to 3.8, with transition metals' the worst, and 18 bindings with a vacancy by 0.07 eV and up to 0.2, and all three heats at saturation were 0.3 to 0.7 eV too high; no compound was checked."}, "notes": ["One atom of B took the place of one of Si in a supercell of 64 atoms that repeats every 10.5 Å, and the atoms were relaxed in the fixed cell. Each of two unlike sites was calculated.", "No site between the atoms was calculated, and B usually prefers one in a metal. Each relaxation kept its starting symmetry, so a lower form with less would have been missed. Zero-point motion and the entropy of vibrations are left out.", "An element's sites are numbered in the order in which the structure lists them.", "The values leave out spin–orbit coupling."], "values": {"replaces": "Si", "site": ["Si", "2e", 0.7023, 0.25, 0.5812], "heat_of_solution_from_its_element_eV": 1.09, "chemical_potential_of_the_replaced_atom_for_that_heat_from_its_element_eV": -0.37, "heat_of_solution_at_saturation_eV": 1.09, "change_of_volume_Å3_per_solute_atom": -6.6}, "structure": {"cell": {"a": 5.298, "b": 3.489, "c": 5.858, "beta": 90.32}, "sites": [["Ni", "2e", 0.0045, 0.25, 0.3078], ["Pt", "2e", 0.5011, 0.25, 0.1994], ["Si", "2e", 0.1608, 0.25, 0.918], ["Si", "2e", 0.7023, 0.25, 0.5812]], "relaxed_in": "r²SCAN", "starting_structure": "an ordered model of a disordered alloy, made by putting other elements into a structure from the Materials Project or the Crystallography Open Database and relaxing it with the learned potential PET-OMat"}, "ground_state": {"method": "r²SCAN", "program": "dft", "energy_above_hull_meV_per_atom": 0, "magnetic_order": "none"}, "notes_on_the_results": {"notes": ["Its heat of solution on Si2 is 1.09 eV, counted from α-rhombohedral B (space group R-3m). That is for the growth of the host that favours the solute most, with a chemical potential, counted from the element at 0 K, of −0.37 eV for Si, in equilibrium with solid PtSi from the Materials Project and solid Ni₂Si from the Materials Project. It would be 1.09 eV on Si1. None of the compounds of B that were calculated would form first in that growth, so the heat at saturation is the same. The higher that is, the less dissolves there. The other elements' sites weren't calculated, and may be cheaper.", "Relaxing moves the nearest atoms: 3 Ni by 0.10 Å inwards on average; 3 Pt by 0.03 to 0.17 Å inwards. By the cell's stress and the host's bulk modulus, each atom of B would shrink the crystal by 6.6 Å³, or 49% of a mean atom's volume. For the fixed cell's strain, 0.02 eV has been taken off its energy there. No moment was put on the solute."]}, "run_times": {"this_property": ["Choice of a supercell: 3 s on 16 vCPUs (AMD EPYC).", "r²SCAN single point (8 atoms, 1,440 k-points): 24 s on 4 vCPUs (Intel Xeon 6975P-C).", "r²SCAN single point, 6 runs: from 10 s (8 atoms, 1,440 k-points) to 3.8 min (64 atoms, 180 k-points) on 16 vCPUs (AMD EPYC), summing to 12 min.", "r²SCAN relaxation in a fixed cell, 4 runs (64 atoms, 3×3×3 k-mesh): from 56 s (4 steps) to 1.9 min (6 steps) on 16 vCPUs (AMD EPYC), summing to 5.8 min.", "Together these used 4.7 vCPU-hours.", "Its runs, timed or not, include those on the perfect crystal, but not any shared ones behind its elements' energies and its competing phases."]}}